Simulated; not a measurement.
{"formula": "LiAg3Ir2O6", "space_group": "C2/m", "property": "electric field gradients and quadrupole couplings", "method": {"name": "r²SCAN", "program": "dft", "known_error": "These runs use the DFT code's usual PAW data, as the ground state did."}, "notes": ["The gradients are for atoms at rest. Vzz is the tensor's principal value of largest size. A coupling is the size of eQVzz/h, for the isotope's tabulated quadrupole moment Q (Stone, IAEA, INDC(NDS)-0833, 2021). A site's number counts its element's sites in the structure's order.", "Spin–orbit coupling is left out, which can move the gradients at and beside Ir. In our tests it moved some heavy elements' by next to nothing, and Bi's in Bi₂Se₃ by over half.", "The gradients are those of the magnetic state, whose order, uneven filling of the orbitals or slight distortion can give a site a gradient or an asymmetry that the structure's symmetry forbids. Where it makes a site's atoms differ, the largest is given. An NQR line leaves out the hyperfine field of that order, which would split it.", "The gradient at Ir depends on how its open d shell is filled, which spin–orbit coupling, left out here, can change. In our tests on four salts of Fe with nearly degenerate d orbitals, the splittings were mostly 1.6 to 3 times too large.", "The remaining notes are on the crystal's structure and ground state.", "Without a U, r²SCAN can turn an insulating oxide or halide with moments into a metal.", "The magnetic orders were compared without spin–orbit coupling, which is strong on Ir, and can change which is lowest.", "r²SCAN can give a metal moments that are too large, or that the real one lacks, and can choose the wrong order."], "caution": "Some of these results are doubtful; see the notes after them.", "structure": {"cell": {"a": 5.301, "b": 9.117, "c": 6.527, "beta": 105.65}, "sites": [["Li", "2a", 0, 0, 0], ["Ag", "2d", 0, 0.5, 0.5], ["Ag", "4h", 0, 0.171, 0.5], ["Ir", "4g", 0, 0.3331, 0], ["O", "4i", 0.4079, 0, 0.1655], ["O", "8j", 0.1228, 0.1769, 0.835]], "relaxed_in": "r²SCAN", "starting_structure": "a measured one from the Crystallography Open Database"}, "values": {"sites": {"Li": {"Vzz_1e21_V_per_m2": 0.01}, "Ag1": {"Vzz_1e21_V_per_m2": -16.3, "asymmetry": 0.04}, "Ag2": {"Vzz_1e21_V_per_m2": -16.3, "asymmetry": 0.03}, "Ir": {"Vzz_1e21_V_per_m2": -4.27, "asymmetry": 0.74, "Vzz_axis": "at 40° to its shortest bond (to O)", "isotope": "191Ir", "quadrupole_coupling_size_MHz": 84.3, "highest_NQR_line_MHz": 45.9}, "O1": {"Vzz_1e21_V_per_m2": -7.92, "asymmetry": 0.03, "isotope": "17O", "quadrupole_coupling_size_MHz": 4.9, "highest_NQR_line_MHz": 1.47}, "O2": {"Vzz_1e21_V_per_m2": -7.67, "asymmetry": 0.01, "isotope": "17O", "quadrupole_coupling_size_MHz": 4.75, "highest_NQR_line_MHz": 1.42}}}, "ground_state": {"method": "r²SCAN", "program": "dft", "energy_above_hull_meV_per_atom": 24, "magnetic_order": "ferromagnetic"}, "notes_on_the_results": {"notes": ["By Löwdin's projections in the DFT code, Ir's d orbitals hold 7.03 electrons, and dxy + dx²−y² − (dxz + dyz)/2 − dz² is −0.20, with z along the axis of Vzz. These counts move charge from anions to cations, so they compare only between sites with like neighbours, and to about 0.03 electron. A positive imbalance makes Vzz more positive, but uneven p orbitals, which aren't counted, often outweigh it.", "The gradient at Ir is less sure than the known error says.", "At Li, Ag1, Ag2, O1 and O2, a coarser mesh of k-points may change the gradient by up to a quarter, or by 0.04 × 10²¹ V/m² where it is small.", "At Li the asymmetry comes out as 0.99, and 7Li's coupling and highest NQR line as 0.005 and 0.0029 MHz. Only Vzz is given as a value, and it shows only that the gradient is near zero, since in a metal so small a one may be mostly the k-mesh's noise.", "Where the asymmetry is near 1, Vzz's sign and axis say little."]}, "run_times": {"this_property": ["r²SCAN single point with electric field gradients (12 atoms, 1,296 k-points, spin-polarised): 62 s on 16 vCPUs (Intel Xeon).", "r²SCAN single point with electric field gradients on a coarser k-mesh as a check (12 atoms, 700 k-points, spin-polarised): 27 s on 16 vCPUs (Intel Xeon).", "r²SCAN single point (12 atoms, 768 k-points, spin-polarised): 66 s on 16 vCPUs (AMD EPYC).", "Together these used 41 vCPU-minutes."]}}